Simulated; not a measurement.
{"material": "amorphous SiO₂/largely crystalline HfO₂ with an oxide layer of 50% La and 50% Mg", "family": "dipole layers between amorphous silica and largely crystalline hafnia", "design": {"dopant": "La", "codopant": "Mg", "share": 50}, "added_cations_1e14_per_cm2": {"La": 3.63, "Mg": 3.63}, "method": "Learned potentials made this structure. NEP89 quenched the two films, and PET-MAD relaxed them, and then, with every mass set to 25 u, melted the middle of the stack at 5000 K, held it at 3200 K for 4.5 ps, cooled it to 1400 K in 9 ps and then to 100 K, and relaxed it. r²SCAN at 500 eV (PAW, Γ point, dipole correction) then relaxed it for up to 12 steps, towards 0.12 eV/Å. Atoms tagged 0 stayed where the potentials put them, and those tagged 2 moved as one body. The undoped stacks' and crystalline oxides' values were calculated beforehand in the DFT code, with the same PAW files. A threshold shift is the vacuum step of a blank, which is the same stack with a layer of HfO₂, less this stack's.", "check_against_measurements": "This method missed its check: for six elements, differences between mean shifts were 0.32 V off, where 0.25 was allowed and predicting no change gives 0.44. That supports a large change's direction, and not its size. The other quantities are unchecked.", "limits": "There is no silicon channel, gate metal or fixed charge, and the layer was put at the interface by hand. The potentials have no explicit long-range electrostatics. PET-MAD's energies favour large dipoles more than r²SCAN's do, so it probably exaggerates differences between layers. The slab's free faces can set its gap. The melt's height is fixed by an assumed volume for each oxide, which the added thickness mostly repeats.", "note": "This is one small glass. Its step scatters from glass to glass by 0.6 to 1.2 V, depending on the layer, so only the mean of many is a prediction. A state's shares are as the DFT code divides it among the atoms, and another division would give other shares.", "zero_of_the_shifts": "The blank only adds HfO₂ to HfO₂, which should shift nothing, yet its vacuum step lies 0.26 ± 0.05 V from that of the stack with no layer, for an unknown cause. So the zero of these shifts is unsure by about that much, and those from the blank were mostly more negative than the measured ones.", "threshold_shift_of_all_cells_V": {"mean": -0.512, "standard_error": 0.077, "cells": 128, "mean_from_the_stack_with_no_layer": -0.247}, "r2SCAN": {"vacuum_step_hafnia_less_silica_eV": -1.502, "slab_gap_eV": 4.088, "highest_filled_state_shares": {"O": 0.93, "Si": 0.03, "Hf": 0.0, "La": 0.03, "Mg": 0.01}, "lowest_empty_state_shares": {"O": 0.41, "Si": 0.01, "Hf": 0.49, "La": 0.08, "Mg": 0.01}, "threshold_shift_V": 0.955, "largest_force_left_eV_per_angstrom": 0.111, "dopants": {"La": {"effective_coordination_number": 5.45, "oxygen_bond_angstrom": 2.434, "share_of_its_oxygens_on_Si": 0.5, "share_of_its_oxygens_on_Hf": 0.68}, "Mg": {"effective_coordination_number": 4.56, "oxygen_bond_angstrom": 2.058, "share_of_its_oxygens_on_Si": 0.38, "share_of_its_oxygens_on_Hf": 0.69}}, "Si_O_Si_bridges": 41, "oxygens_on_one_Si": 15, "O_O_bonds": 0}, "structure_from_the_learned_potentials": {"cell_angstrom": [10.5, 10.5, 29.0], "elements": "O O Si Si O O O O O Si O O O Si Si Si O O Si O Si O O Si O Si O Si O O O O O O O Si Si O Si O Si Si Si O O O Si Si O Si O O O O Si O O Si O O O O O O Si O O O O O Si O Hf O O O O Hf Hf Hf O O O O O Hf O Hf O Hf O O O O Hf Hf O O Hf O O O Hf Hf Hf O O O O Hf O O Hf O O Hf Hf O O O O O O O O Hf O Hf O O O O Hf O O O Hf Hf O Hf O O Hf O La O O O O Mg La O La O O O O Mg O La Mg Mg", "tags": "010111000101001111101011001110110110000000100001010000011011101101010011221212221111212121112222121211121222112221121122122111121112122122211212111111111111111111", "positions_angstrom": [[4.548, 9.423, 6.461], [9.68, 3.6, 9.561], [1.286, 8.733, 9.07], [1.354, 1.024, 10.08], [0.74, 9.075, 13.082], [1.162, 3.107, 15.174], [8.358, 1.677, 8.632], [8.595, 7.397, 7.925], [8.01, 4.345, 7.737], [4.155, 5.575, 10.287], [7.079, 8.586, 5.972], [0.311, 1.351, 11.27], [4.397, 6.359, 8.848], [4.321, 5.8, 7.352], [5.156, 7.996, 12.21], [0.305, 7.6, 13.503], [8.808, 8.485, 10.365], [8.099, 4.037, 11.776], [9.328, 4.53, 10.819], [0.946, 1.65, 8.614], [9.337, 7.294, 9.372], [2.76, 8.645, 8.383], [5.963, 1.464, 9.866], [2.323, 2.845, 14.049], [8.089, 6.135, 5.746], [7.242, 4.876, 6.392], [4.542, 9.378, 11.791], [4.386, 2.3, 10.133], [1.343, 6.53, 12.897], [6.336, 0.711, 5.49], [4.974, 6.542, 11.379], [2.606, 5.567, 10.805], [6.229, 2.314, 7.529], [2.374, 4.067, 12.98], [2.154, 1.367, 13.36], [0.662, 1.818, 7.003], [0.393, 9.435, 6.396], [3.767, 2.085, 8.464], [6.037, 2.273, 5.931], [2.039, 2.406, 6.427], [8.977, 3.139, 8.201], [6.831, 1.205, 8.53], [8.406, 8.599, 11.946], [0.237, 0.528, 6.097], [6.647, 10.227, 7.909], [4.456, 2.57, 5.791], [3.451, 2.866, 7.046], [4.556, 8.172, 15.297], [1.895, 8.942, 5.954], [1.65, 5.186, 12.061], [9.952, 2.892, 6.918], [6.951, 3.549, 5.42], [3.434, 4.455, 7.328], [9.718, 8.455, 5.802], [8.378, 7.651, 6.338], [2.867, 1.491, 10.574], [0.206, 4.631, 11.634], [3.227, 8.516, 6.809], [8.654, 10.108, 12.442], [9.023, 5.819, 18.414], [4.715, 7.582, 13.737], [3.613, 6.975, 6.482], [3.687, 2.879, 14.948], [4.586, 4.003, 10.155], [6.135, 9.835, 6.411], [8.896, 5.971, 10.189], [0.512, 7.299, 9.247], [4.15, 5.348, 17.297], [0.296, 9.447, 8.009], [5.799, 5.492, 6.786], [5.543, 5.629, 16.538], [1.429, 9.857, 10.214], [1.467, 0.226, 22.05], [5.302, 8.98, 21.571], [8.675, 7.54, 16.54], [0.099, 0.229, 23.523], [5.974, 4.448, 15.504], [9.304, 1.975, 23.151], [1.466, 7.226, 22.049], [9.304, 8.974, 23.153], [1.026, 5.619, 17.505], [0.61, 0.179, 15.283], [4.688, 9.767, 15.407], [6.559, 5.516, 17.848], [5.347, 7.229, 23.529], [5.051, 8.936, 19.505], [8.159, 0.225, 23.579], [0.23, 5.393, 19.474], [2.579, 1.976, 21.767], [7.777, 7.5, 18.326], [1.41, 3.727, 19.758], [8.813, 0.278, 16.52], [0.1, 7.228, 23.524], [8.159, 3.726, 23.578], [4.051, 8.974, 23.154], [6.716, 7.226, 22.055], [8.862, 5.287, 14.65], [0.052, 5.481, 21.566], [0.171, 0.495, 13.1], [7.827, 1.976, 21.767], [0.225, 7.381, 15.109], [6.534, 3.813, 19.885], [5.057, 5.4, 19.435], [1.467, 3.726, 22.05], [10.015, 1.866, 15.865], [8.158, 7.225, 23.58], [5.347, 0.228, 23.528], [7.828, 5.477, 21.766], [9.207, 3.661, 16.784], [5.019, 1.848, 19.215], [7.83, 8.975, 21.767], [5.348, 3.728, 23.53], [4.051, 5.475, 23.156], [1.136, 7.15, 19.876], [8.821, 1.661, 18.898], [4.052, 1.974, 23.156], [5.475, 2.459, 15.78], [6.511, 7.172, 19.942], [0.052, 8.98, 21.567], [5.301, 5.48, 21.572], [3.974, 0.036, 19.092], [0.099, 3.727, 23.522], [2.906, 3.726, 23.578], [6.569, 2.094, 17.683], [9.428, 1.808, 13.945], [8.049, 3.65, 18.485], [4.059, 3.66, 19.342], [6.716, 0.225, 22.056], [6.446, 0.314, 19.878], [6.39, 8.996, 17.96], [9.249, 7.453, 12.826], [2.907, 0.225, 23.578], [9.764, 5.874, 16.266], [0.052, 1.98, 21.565], [2.58, 8.976, 21.763], [1.091, 0.294, 19.96], [9.303, 5.476, 23.152], [6.715, 3.726, 22.055], [5.3, 1.981, 21.572], [0.215, 2.0, 19.477], [8.885, 9.067, 18.898], [2.906, 7.225, 23.577], [7.748, 0.143, 18.18], [2.579, 5.476, 21.765], [7.278, 5.648, 13.374], [0.907, 1.844, 17.562], [1.102, 8.876, 17.632], [4.1, 1.874, 17.305], [6.451, 1.75, 14.335], [10.13, 9.093, 16.255], [7.182, 1.702, 12.237], [5.74, 7.093, 15.898], [2.468, 3.631, 17.289], [3.993, 7.24, 19.161], [9.442, 3.794, 19.826], [3.219, 7.874, 16.157], [4.858, 2.071, 11.808], [0.367, 9.011, 19.504], [6.864, 8.021, 12.247], [2.639, 10.328, 16.68], [2.319, 7.244, 17.821], [3.659, 0.568, 12.217]]}, "structure_after_r2SCAN": {"cell_angstrom": [10.5, 10.5, 29.0], "elements": "O O Si Si O O O O O Si O O O Si Si Si O O Si O Si O O Si O Si O Si O O O O O O O Si Si O Si O Si Si Si O O O Si Si O Si O O O O Si O O Si O O O O O O Si O O O O O Si O Hf O O O O Hf Hf Hf O O O O O Hf O Hf O Hf O O O O Hf Hf O O Hf O O O Hf Hf Hf O O O O Hf O O Hf O O Hf Hf O O O O O O O O Hf O Hf O O O O Hf O O O Hf Hf O Hf O O Hf O La O O O O Mg La O La O O O O Mg O La Mg Mg", "tags": "010111000101001111101011001110110110000000100001010000011011101101010011221212221111212121112222121211121222112221121122122111121112122122211212111111111111111111", "positions_angstrom": [[4.548, 9.423, 6.461], [9.706, 3.638, 9.528], [1.286, 8.733, 9.07], [1.376, 1.027, 10.057], [0.76, 9.173, 12.953], [1.043, 3.243, 14.939], [8.358, 1.677, 8.632], [8.595, 7.397, 7.925], [8.01, 4.345, 7.737], [4.144, 5.566, 10.258], [7.079, 8.586, 5.972], [0.318, 1.431, 11.198], [4.397, 6.359, 8.848], [4.321, 5.8, 7.352], [5.133, 8.021, 12.068], [0.31, 7.7, 13.367], [8.81, 8.562, 10.286], [8.057, 4.048, 11.671], [9.298, 4.572, 10.759], [0.946, 1.65, 8.614], [9.338, 7.323, 9.356], [2.76, 8.645, 8.383], [5.958, 1.472, 9.858], [2.255, 2.946, 13.878], [8.089, 6.135, 5.746], [7.242, 4.876, 6.392], [4.509, 9.378, 11.603], [4.372, 2.287, 10.129], [1.362, 6.615, 12.809], [6.336, 0.711, 5.49], [5.006, 6.512, 11.334], [2.578, 5.657, 10.696], [6.229, 2.314, 7.529], [2.359, 4.114, 12.77], [2.134, 1.42, 13.308], [0.662, 1.818, 7.003], [0.393, 9.435, 6.396], [3.767, 2.085, 8.464], [6.037, 2.273, 5.931], [2.039, 2.406, 6.427], [8.977, 3.139, 8.201], [6.831, 1.205, 8.53], [8.388, 8.663, 11.854], [0.237, 0.528, 6.097], [6.647, 10.227, 7.909], [4.456, 2.57, 5.791], [3.451, 2.866, 7.046], [4.437, 8.364, 15.063], [1.895, 8.942, 5.954], [1.618, 5.279, 11.943], [9.952, 2.892, 6.918], [6.951, 3.549, 5.42], [3.434, 4.455, 7.328], [9.718, 8.455, 5.802], [8.378, 7.651, 6.338], [2.883, 1.465, 10.558], [0.154, 4.741, 11.586], [3.227, 8.516, 6.809], [8.625, 10.166, 12.372], [8.898, 6.088, 18.158], [4.643, 7.628, 13.583], [3.613, 6.975, 6.482], [3.587, 3.091, 14.799], [4.55, 3.994, 10.156], [6.135, 9.835, 6.411], [8.836, 6.021, 10.174], [0.512, 7.299, 9.247], [4.052, 5.505, 17.019], [0.296, 9.447, 8.009], [5.799, 5.492, 6.786], [5.438, 5.86, 16.29], [1.415, 9.865, 10.206], [1.31, 0.453, 21.784], [5.144, 9.208, 21.305], [8.511, 7.736, 16.21], [-0.059, 0.457, 23.257], [5.891, 4.726, 15.216], [9.146, 2.203, 22.884], [1.309, 7.454, 21.783], [9.146, 9.202, 22.887], [0.91, 5.803, 17.268], [0.444, 0.346, 15.098], [4.489, 9.967, 14.962], [6.45, 5.699, 17.594], [5.19, 7.456, 23.263], [4.9, 9.133, 19.248], [8.001, 0.453, 23.312], [0.079, 5.618, 19.215], [2.421, 2.203, 21.5], [7.577, 7.712, 17.974], [1.265, 3.946, 19.495], [8.655, 0.508, 16.285], [-0.058, 7.456, 23.258], [8.001, 3.954, 23.311], [3.894, 9.202, 22.888], [6.558, 7.454, 21.789], [8.849, 5.399, 14.432], [-0.106, 5.709, 21.3], [0.111, 0.571, 12.992], [7.669, 2.204, 21.501], [0.196, 7.518, 14.971], [6.396, 4.06, 19.649], [4.92, 5.604, 19.178], [1.309, 3.954, 21.783], [9.856, 2.091, 15.639], [8.001, 7.453, 23.314], [5.19, 0.455, 23.262], [7.67, 5.704, 21.5], [9.065, 3.851, 16.573], [4.86, 2.033, 18.991], [7.672, 9.203, 21.501], [5.19, 3.955, 23.263], [3.893, 5.703, 22.889], [0.989, 7.374, 19.615], [8.669, 1.861, 18.689], [3.894, 2.202, 22.89], [5.372, 2.74, 15.626], [6.372, 7.403, 19.658], [-0.105, 9.208, 21.3], [5.143, 5.708, 21.306], [3.812, 0.227, 18.891], [-0.059, 3.955, 23.256], [2.749, 3.954, 23.311], [6.433, 2.344, 17.483], [9.321, 1.938, 13.72], [7.895, 3.849, 18.258], [3.923, 3.864, 19.096], [6.559, 0.452, 21.79], [6.294, 0.532, 19.628], [6.22, 9.261, 17.684], [9.26, 7.544, 12.707], [2.749, 0.453, 23.312], [9.656, 6.075, 16.048], [-0.106, 2.208, 21.298], [2.423, 9.204, 21.497], [0.922, 0.515, 19.704], [9.146, 5.703, 22.885], [6.558, 3.954, 21.789], [5.143, 2.209, 21.305], [0.061, 2.221, 19.221], [8.727, 9.249, 18.582], [2.748, 7.453, 23.31], [7.607, 0.35, 17.94], [2.421, 5.704, 21.499], [7.223, 5.718, 13.17], [0.753, 2.048, 17.314], [0.96, 9.103, 17.387], [3.98, 2.036, 17.092], [6.399, 1.925, 14.308], [9.962, 9.293, 16.055], [7.161, 1.747, 12.206], [5.634, 7.379, 15.788], [2.334, 3.818, 17.07], [3.852, 7.435, 18.906], [9.299, 4.018, 19.576], [3.123, 8.101, 15.967], [4.843, 2.059, 11.8], [0.204, 9.23, 19.237], [6.847, 8.091, 12.136], [2.497, 10.532, 16.371], [2.148, 7.478, 17.588], [3.666, 0.539, 12.233]]}, "run_times": ["melt and quench of 2 cells with the learned potential PET-MAD, 64 runs (162 atoms): 2,331 to 4,431 s each on 4 vCPUs (AMD EPYC, Intel Xeon).", "r²SCAN relaxation, 128 runs (162 atoms): 132 to 919 s each on 16 vCPUs (AMD EPYC, Intel Xeon).", "HSE06 single point, 4 runs (162 atoms): 407 to 680 s each on 16 vCPUs (AMD EPYC, Intel Xeon)."]}